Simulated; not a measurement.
{"formula": "TbPO4", "space_group": "I4_1/amd", "property": "relaxed structure and ground state", "method": {"name": "SCAN", "program": "VASP 6.6.1", "in_general": "The crystal is relaxed with density functional theory in VASP, a plane-wave PAW code, using SCAN, a meta-GGA functional, with spin. DFT starts from a learned potential's guess (PET-MAD or PET-OMat) where that lies near the starting structure, and from the starting structure too where the guess goes far. A few collinear magnetic orders are tried wherever a moment survives, and the relaxation keeps the starting symmetry unless such an order lowers it. All this is at 0 K, for perfectly ordered crystals, without zero-point energy, spin–orbit coupling, a Hubbard U or long-range dispersion forces. VASP gives the energies, forces and stresses, and our own optimiser moves the atoms and the cell, with the stress corrected for the finite cutoff.", "caveats": ["Holding 4f in the core can leave false steps in formation energy against La and Lu, which keep it in the valence. We haven't measured them in SCAN. A frozen 4f shell overstates the lanthanides' contraction. In our r²SCAN tests against measured cells, insulators' volumes were typically 2% too large with Pr or Nd and 1 to 2% too small with Dy to Tm, against 0.5% too large with Y, La or Lu.", "Tb's filled 4f level can really lie above the anions' bands, and narrow the gap greatly. Tb₂O₃'s measured optical gap is 3.8 eV (quoted by Gillen et al., arXiv:1208.0503), while in our test HSE06 gave 5.1 with that shell frozen.", "Our PAW files hold the 4f electrons of Tb in the core, as those of a trivalent ion, so its 4f moments and levels are left out unless a method treats that shell by name."]}, "notes": ["Tb is calculated as trivalent, with its 4f electrons held in the core, so their moment and levels are left out.", "Holding 4f in the core can leave false steps in formation energy against La and Lu, which keep it in the valence. We haven't measured them in SCAN. A frozen 4f shell overstates the lanthanides' contraction. In our r²SCAN tests against measured cells, insulators' volumes were typically 2% too large with Pr or Nd and 1 to 2% too small with Dy to Tm, against 0.5% too large with Y, La or Lu. Tb's filled 4f level can really lie above the anions' bands, and narrow the gap greatly. Tb₂O₃'s measured optical gap is 3.8 eV (quoted by Gillen et al., arXiv:1208.0503), while in our test HSE06 gave 5.1 with that shell frozen."], "values": {"volume_Å3_per_atom": 11.94, "density_g_per_cm3": 5.88, "formation_energy_eV_per_atom": -3.333, "band_gap_eV": 6.67, "least_direct_gap_eV": 6.81, "magnetic_order_without_4f_moments": "none"}, "structure": {"origin_choice": 2, "cell": {"a": 6.896, "c": 6.027}, "sites": [["Tb", "4a", 0, 0.75, 0.125], ["P", "4b", 0, 0.25, 0.375], ["O", "16h", 0, 0.0755, 0.2163]], "relaxed_in": "SCAN", "starting_structure": "a measured one from the Crystallography Open Database", "before_relaxation": {"space_group": "I4_1/amd", "origin_choice": 2, "cell": {"a": 6.931, "c": 6.061}, "sites": [["Tb", "4a", 0, 0.75, 0.125], ["P", "4b", 0, 0.25, 0.375], ["O", "16h", 0, 0.0764, 0.2175]]}}, "measured": ["Measured at an unlisted temperature: a = 6.931 Å and c = 6.061 Å (Ni et al., American Mineralogist 80, 21, 1995; COD 9001655). The relaxed volume is 1.6% smaller. In the measured cell, the relaxed fractional coordinates put every atom within 0.01 Å of its measured place."], "notes_on_the_results": {"notes": ["Relaxed TbPO₄: space group I4_1/amd, 12 atoms in the primitive cell, 11.94 Å³ per atom, 5.88 g/cm³", "Neighbours: Tb has 8 O (4 at 2.31 and 4 at 2.38 Å) [distorted TbO₈ triangular dodecahedron]. P has 4 O at 1.54 Å. O has 1 P at 1.54 Å and 2 Tb at 2.31 and 2.38 Å. The shortest Tb–Tb distance is 3.76 Å.", "Formation energy: −3.333 eV per atom, from hcp Tb (space group P6_3/mmc, with weak ferromagnetic 5d moments in SCAN), black P (space group Cmce; measured enthalpies usually start from red P or else from white P, which lies higher) and O₂ molecules.", "Magnetism: no moments survive from a start with parallel spins. Tb's 4f moment is left out, since its 4f electrons are held in the core.", "Band gap (SCAN): 6.67 eV, indirect, from Γ to a point near k = (0.33, 0.33, 0). The least direct gap is 6.81 eV, at Γ. Here k is in the reciprocal axes of the conventional cell."]}, "run_times": {"this_calculation": ["VASP, SCAN single point, 2 runs (12 atoms): 85 s (144 k-points) and 98 s (32 k-points, spin-polarised, light settings) on 4 vCPUs (Intel Xeon).", "The learned potential PET-OMat, finite-difference Hessian to precondition DFT's relaxation (12 atoms): 11 s on 4 vCPUs (Intel Xeon).", "VASP, SCAN relaxation (12 atoms, 32 k-points, 3 steps): 2.4 min on 4 vCPUs (Intel Xeon).", "VASP, SCAN single point with band energies (12 atoms, 4×4×4 k-mesh, bands at 103 k-points): 5.8 min on 4 vCPUs (Intel Xeon).", "Together these used 46 vCPU-minutes."]}}